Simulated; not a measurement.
{"formula": "C12H18Al2Cl6S2", "space_group": "C2/c", "property": "point defect", "of": {"defect": "S vacancy"}, "method": {"name": "r²SCAN+rVV10 supercell at one k-point, searched from several starting structures in PBEsol, corrected for its size, and set against HSE06's band edges", "program": "VASP 6.6.1, with our DFT code for the band edges and the permittivity, and pydefect 0.10.1 for the correction", "known_error": "Seven anion vacancies' levels were 0.6 eV from measured ones on average; formation energies were 0.5 eV off for Schottky and Frenkel pairs, nearly all in halides, and a like calculation of neutral oxygen vacancies was 0.8 eV off."}, "notes": ["Charges from +2 to −2 were calculated, in a supercell of 80 atoms whose images lie 10.6 Å apart. There, at one mean-value k-point, away from Γ, VASP relaxed 14 defect structures with PBEsol, and then, with r²SCAN+rVV10, the best at each charge that the defect held. A relaxation stops, often at its first step in the second functional, once it is predicted to gain under 4 meV more in the first or 8 meV in the second, and that gain is counted. One that runs out of steps may have up to 50 meV left. The size correction (after Kumagai and Oba) uses a static permittivity of 3.1 to 3.6 by axis.", "Only the nearest neighbours are listed, so longer bonds may be left out.", "The remaining notes are on the crystal's structure and ground state.", "In a crystal of molecules, the gap in r²SCAN+rVV10 was typically 35 to 45% narrower than by G₀W₀ in our tests."], "caution": "Some of these results are doubtful; see the notes after them.", "values": {"stable_charges": null, "transition_levels": null, "formation_energy_with_fermi_level_at_valence_band_top_eV": null, "formation_energy_with_fermi_level_in_mid_gap_eV": null}, "structure": {"cell": {"a": 18.17, "b": 10.844, "c": 13.141, "beta": 127.4}, "sites": [["Al", "8f", 0.1364, 0.1983, 0.2145], ["C", "8f", 0.0261, 0.1825, 0.7267], ["C", "8f", 0.0281, 0.4059, 0.7307], ["C", "8f", 0.0481, 0.0659, 0.6894], ["C", "8f", 0.0541, 0.2946, 0.7086], ["C", "8f", 0.1721, 0.5109, 0.0601], ["C", "8f", 0.2415, 0.0659, 0.8824], ["H", "8f", 0.0116, 0.0043, 0.8645], ["H", "8f", 0.0505, 0.5077, 0.216], ["H", "8f", 0.0711, 0.0855, 0.6313], ["H", "8f", 0.0952, 0.2941, 0.674], ["H", "8f", 0.1137, 0.4485, 0.0235], ["H", "8f", 0.1783, 0.4296, 0.6319], ["H", "8f", 0.1562, 0.5674, 0.9805], ["H", "8f", 0.2485, 0.1299, 0.9518], ["H", "8f", 0.224, 0.1174, 0.7992], ["S", "8f", 0.1393, 0.0273, 0.3265], ["Cl", "8f", 0.0052, 0.2511, 0.3969], ["Cl", "8f", 0.1742, 0.1346, 0.099], ["Cl", "8f", 0.2298, 0.329, 0.3543]], "relaxed_in": "r²SCAN+rVV10", "starting_structure": "a measured one from the Crystallography Open Database"}, "ground_state": {"method": "r²SCAN+rVV10", "program": "our DFT code", "energy_above_hull_meV_per_atom": 57, "magnetic_order": "none"}, "notes_on_the_results": {"notes": ["The band edges are HSE06's, by our DFT code, 5.2 eV apart. Aligned by the mean electrostatic potential, HSE06's valence-band top lies 0.38 eV below r²SCAN+rVV10's, and its conduction-band bottom 0.38 eV above r²SCAN+rVV10's, whose gap is 4.44 eV with the supercell's settings. Unless it is said below, a deep level stays put while those edges move, so its depth changes by that edge's shift.", "The defect's levels aren't settled, since at a charge of +2, 0 and −1 a run didn't finish or didn't settle, and at a charge of −2 the whole cell rearranged. Started from the same rearrangement, the perfect supercell gains nothing that matters in PBEsol, so the rearrangement is the defect's own, and reaches too far for this cell.", "The study goes on without counting those runs of the defect, so none of the numbers below is settled. That leaves no calculated state at a charge of +2, −1 and −2, though one there may be stable. It may lie far lower, so any formation energy below may be far too high, and any charge beyond those that were calculated is a guess. The states that are counted give no level in the gap.", "At a charge of 0, one H atom nearby moves 2.6 Å, into the empty site, and then has 1 C at 1.11 Å, while 2 other H atoms move 1.7 to 2.0 Å towards the site, and two C have formed a bond of 1.54 Å.", "Formation energy, not settled: 1.08 eV with the Fermi level in mid-gap (1.08 eV at the valence-band top and 1.08 eV at the conduction-band bottom), with a chemical potential, counted from the element at 0 K, of −0.02 eV for S, in equilibrium with elemental C, solid AlCl₃ from the Materials Project, solid CH₄ from the Materials Project, solid Al₂S₃ from the Materials Project and solid AlC₂H₇SCl₄. By these energies the crystal can't form from Cl₂ and H₂ at 1000 K and 1 bar (−1.20 eV for Cl and −0.71 eV for H), so, of the growths that its competing phases allow, the one that needs the least of those gases is taken, whether or not it is the best. These energies put the crystal 57 meV per atom above its competing phases of other formulas, so it is taken as level with them, which narrows the chemical potentials' range or fixes them.", "At a charge of +2, 0, −1 and −2 at least one starting structure didn't settle, or rearranged the whole cell, and is left out.", "These further numbers aren't settled. A state at a charge of −2 isn't counted, since the whole cell rearranged. If it is counted, then by r²SCAN+rVV10's own states, at 0 and −2, (0/−2) lies 0.66 eV below the conduction-band bottom.", "The remaining notes are on the crystal's structure and ground state.", "The crystal's relaxation moved far from the starting structure.", "Its volume ends 8% smaller than in the measured structure from which it began. The calculation leaves out thermal and zero-point expansion."]}, "run_times": {"this_property": ["Our DFT code, r²SCAN single point, 2 runs (80 atoms): 9 s (16 k-points) and 35 s (45 k-points) on 16 vCPUs.", "Our DFT code, r²SCAN single point with band energies, 4 runs (80 atoms): from 20 s (3×3×3 k-mesh, bands at 4 k-points) to 49 s (16 k-points, bands at 48 k-points) on 16 vCPUs (Intel Xeon), summing to 2.1 min.", "Our DFT code, HSE06 single point with band energies (80 atoms, 9 k-points, bands at 3 k-points): 4.8 min on 32 vCPUs (Intel Xeon).", "Our DFT code, r²SCAN DFPT Γ-point phonons, permittivity and Born charges with their ground state (80 atoms, 16 k-points, further k-points of its own for the field's response): 2.6 min on 16 vCPUs (AMD EPYC).", "pydefect, finite-size charge corrections, 16 runs: 2 to 3 s each on 4 vCPUs (AMD EPYC), summing to 35 s.", "Its runs, timed or not, include those on the perfect crystal, and any on an element, but not those behind its hull of competing phases."]}}